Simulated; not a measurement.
{"material": "amorphous Si₅₇Al₃₆Ca₇ oxide", "family": "silicate glasses and oxynitrides", "design": {"base": "Si", "second": "Ca", "second_percent": 7, "third": "Al", "third_percent": 36, "fourth": null, "fourth_percent": 0, "nitrogen": 0}, "nominal_atomic_percent": {"Al": 13.09, "Ca": 2.55, "O": 63.64, "Si": 20.73}, "method": "One cell of this glass, which learned potentials quenched from the melt and DFT then relaxed. One cell's values scatter about the glass's. Springs kept the hot anions from pairing. So fast a quench leaves more disorder than a real glass has, and the composition may really crystallise or unmix. VASP then calculated the cells in r²SCAN+rVV10 at one k-point, without spin. A cell counts as relaxed if no force is over 0.15 eV/Å. A learned potential proposes how the ions follow a strain or a field, and directions in which it slides are pinned. That can leave one cell's modulus a fifth too high. The moduli are Voigt's averages, an upper bound. Neighbours are counted within 1.32 times the cation's usual distance to its three nearest anions, and their means are over the cations. The mean bond length averages each kind of bond's median. The formation energy is from the elements' crystals and molecules, whose runs had their own cutoff and k-meshes, with no correction. The electrons' responses are plain r²SCAN's. The spectrum is of independent electrons on a finer mesh, with the empty bands raised by HSE06's shift. Tauc's line is fitted where α is 30,000 to 200,000 per cm, and no gap is given where it ends well below the cells' lowest transitions. The index is at 633 nm, from ε∞ in a finite field, with that spectrum's dispersion.", "check_against_measurements": {"summary": "Against measurements on dense films and bulk glasses of oxides and oxynitrides, this method's mean error, and its root-mean-square error in a change, were: density 1% low and 5% (45 cases); Young's modulus 18% low and 21% (29 cases); index 1% high and 3% (34 cases); dielectric constant κ 3% low and 37% (76 cases); Tauc gap 13% low and 23% (31 cases, and 1 with no value). Over amorphous materials of all sorts, they were 1% high and 2% for 50 bond lengths, and 1% high and 13% for 53 coordination numbers. No formation energy or thermal conductivity was compared.", "properties": {"density": {"bar": "met", "least_change_taken_as_resolved": "12%"}, "Young's modulus": {"bar": "missed, with an error in a change of 21% (23% among films), against a bar of 11% and 64% for predicting no change", "least_change_taken_as_resolved": "26%"}, "refractive index": {"bar": "missed, with an error in a change of 4.1% among films, against a bar of 3.5% and 19% for predicting no change", "least_change_taken_as_resolved": "7%"}, "dielectric constant κ": {"bar": "missed, with an error in a change of 37% (45% among films), against a bar of 15% and 90% for predicting no change", "least_change_taken_as_resolved": "45%"}, "Tauc gap": {"bar": "missed, with an error in a change of 23%, against a bar of 9% and 39% for predicting no change", "least_change_taken_as_resolved": "26%"}, "mean bond length": {"bar": "missed, with an error in a change of 2.7% among films, against a bar of 2% and 22% for predicting no change", "least_change_taken_as_resolved": "4%"}, "mean coordination number": {"bar": "missed, with an error in a change of 13% (15% among films), against a bar of 10% and 69% for predicting no change", "least_change_taken_as_resolved": "17%"}}}, "atoms_in_the_cell": {"Al": 14, "Ca": 3, "O": 66, "Si": 21}, "density_g_per_cm3": 2.387, "youngs_modulus_gpa": 71.167, "mean_coordination": 4.263, "mean_bond_length_angstrom": 1.775, "formation_energy_ev_per_atom": -3.055, "static_dielectric_constant": 5.495, "refractive_index": 1.515, "tauc_gap_ev": 6.731, "bulk_modulus_gpa": 44.599, "shear_modulus_gpa": 28.835, "electronic_dielectric_constant": 2.268, "hse06_gap_between_levels_at_gamma_ev": 5.945, "failures": [], "structure_from_the_learned_potential": {"cubic_cell_side_angstrom": 11.438, "positions_angstrom": {"Al": [[5.843, 8.255, 1.005], [0.688, 4.382, 6.979], [9.966, 3.745, 0.009], [9.095, 11.181, 6.564], [5.421, 8.777, 9.123], [4.239, 11.265, 8.226], [6.116, 2.442, 3.262], [4.069, 0.602, 4.894], [9.774, 0.304, 9.766], [1.214, 0.517, 3.585], [7.848, 6.217, 0.512], [9.939, 5.999, 2.115], [8.445, 5.652, 9.049], [11.281, 1.641, 7.289]], "Ca": [[2.528, 6.461, 5.237], [5.604, 6.143, 3.515], [6.214, 11.312, 0.285]], "O": [[2.231, 7.571, 1.223], [2.397, 7.31, 8.597], [8.991, 7.339, 1.362], [1.254, 9.663, 8.797], [10.577, 3.362, 7.474], [9.021, 2.384, 0.466], [9.889, 8.004, 5.906], [6.248, 2.884, 6.631], [5.526, 8.895, 10.845], [6.397, 6.616, 1.366], [11.332, 5.795, 6.205], [10.07, 9.547, 1.73], [2.191, 8.729, 6.388], [4.0, 0.97, 0.77], [3.079, 0.661, 3.232], [5.954, 1.218, 4.656], [4.933, 0.52, 6.772], [9.1, 4.982, 0.905], [6.153, 10.313, 8.512], [0.154, 6.066, 1.759], [2.223, 4.985, 0.467], [7.988, 3.989, 8.172], [9.031, 2.8, 3.161], [9.186, 5.448, 3.58], [8.32, 10.059, 5.577], [9.036, 6.288, 7.607], [7.265, 9.358, 1.438], [8.582, 8.424, 3.601], [2.112, 2.599, 1.656], [3.866, 9.457, 8.431], [1.292, 2.518, 6.937], [4.709, 6.919, 5.597], [9.055, 10.657, 8.311], [3.84, 10.337, 5.084], [2.388, 8.463, 3.807], [9.27, 0.404, 2.121], [10.488, 11.245, 11.23], [7.781, 0.183, 10.132], [1.12, 5.037, 8.543], [0.021, 0.578, 8.764], [7.586, 6.358, 10.281], [4.553, 0.693, 9.765], [9.658, 4.444, 9.793], [11.258, 7.38, 8.253], [1.93, 4.357, 5.6], [8.469, 3.889, 5.582], [0.199, 3.385, 0.004], [0.736, 6.702, 10.642], [5.907, 7.567, 8.015], [2.049, 0.156, 10.503], [9.35, 1.875, 9.128], [1.24, 10.667, 4.758], [4.553, 8.451, 2.169], [3.477, 2.146, 5.391], [2.733, 2.682, 10.615], [10.311, 0.808, 6.185], [7.487, 0.665, 7.157], [6.979, 1.593, 1.986], [6.82, 4.034, 3.633], [2.552, 0.264, 7.943], [3.451, 6.238, 3.169], [4.553, 2.754, 2.675], [1.029, 2.068, 4.355], [7.196, 7.656, 5.616], [0.433, 0.084, 2.111], [6.473, 5.427, 6.669]], "Si": [[6.208, 1.332, 6.297], [10.521, 11.076, 1.393], [5.996, 6.994, 6.526], [7.501, 11.147, 8.633], [9.459, 3.333, 8.611], [10.393, 6.86, 6.956], [3.313, 1.163, 10.709], [2.395, 8.811, 8.015], [1.454, 11.259, 9.024], [8.681, 8.808, 2.039], [3.429, 1.792, 2.103], [1.769, 3.441, 0.289], [2.415, 9.617, 4.981], [8.446, 4.085, 3.955], [1.327, 6.335, 0.684], [3.174, 7.693, 2.549], [7.297, 4.098, 6.662], [8.601, 1.835, 1.902], [0.998, 6.548, 9.048], [2.005, 2.735, 5.445], [8.507, 8.518, 5.209]]}}, "structure_relaxed_by_dft": {"cubic_cell_side_angstrom": 11.426, "positions_angstrom": {"Al": [[5.835, 8.251, 1.008], [0.671, 4.378, 6.961], [9.963, 3.746, 0.01], [9.085, 11.164, 6.554], [5.412, 8.761, 9.115], [4.246, 11.24, 8.222], [6.118, 2.434, 3.255], [4.069, 0.599, 4.899], [9.764, 0.3, 9.752], [1.22, 0.514, 3.581], [7.831, 6.201, 0.526], [9.931, 5.986, 2.116], [8.432, 5.652, 9.051], [11.259, 1.642, 7.284]], "Ca": [[2.51, 6.456, 5.223], [5.585, 6.116, 3.516], [6.209, 11.297, 0.291]], "O": [[2.219, 7.584, 1.213], [2.392, 7.29, 8.592], [8.979, 7.319, 1.365], [1.249, 9.647, 8.794], [10.558, 3.363, 7.459], [9.026, 2.377, 0.461], [9.864, 8.025, 5.913], [6.242, 2.874, 6.634], [5.52, 8.894, 10.835], [6.386, 6.615, 1.387], [11.305, 5.797, 6.194], [10.071, 9.523, 1.715], [2.186, 8.714, 6.385], [3.997, 0.966, 0.777], [3.082, 0.662, 3.237], [5.952, 1.217, 4.646], [4.923, 0.519, 6.766], [9.08, 4.964, 0.917], [6.138, 10.302, 8.503], [0.161, 6.043, 1.756], [2.243, 4.992, 0.458], [7.976, 3.998, 8.166], [9.036, 2.79, 3.161], [9.185, 5.443, 3.589], [8.271, 10.064, 5.574], [9.013, 6.291, 7.605], [7.263, 9.346, 1.427], [8.578, 8.424, 3.595], [2.114, 2.603, 1.65], [3.86, 9.438, 8.424], [1.285, 2.513, 6.923], [4.683, 6.918, 5.587], [9.047, 10.632, 8.297], [3.848, 10.321, 5.086], [2.38, 8.461, 3.803], [9.281, 0.396, 2.124], [10.487, 11.233, 11.212], [7.78, 0.181, 10.125], [1.104, 5.022, 8.53], [0.02, 0.575, 8.75], [7.572, 6.356, 10.284], [4.555, 0.685, 9.758], [9.65, 4.447, 9.786], [11.242, 7.376, 8.243], [1.912, 4.356, 5.584], [8.466, 3.861, 5.584], [0.21, 3.392, 11.416], [0.724, 6.697, 10.629], [5.903, 7.553, 8.004], [2.051, 0.149, 10.499], [9.342, 1.871, 9.107], [1.245, 10.665, 4.768], [4.54, 8.473, 2.159], [3.476, 2.148, 5.389], [2.745, 2.683, 10.598], [10.293, 0.813, 6.175], [7.48, 0.662, 7.154], [6.984, 1.586, 1.983], [6.821, 4.023, 3.634], [2.556, 0.255, 7.935], [3.441, 6.246, 3.154], [4.558, 2.761, 2.667], [1.033, 2.07, 4.334], [7.178, 7.647, 5.595], [0.457, 0.064, 2.105], [6.461, 5.42, 6.625]], "Si": [[6.201, 1.324, 6.29], [10.528, 11.051, 1.386], [5.98, 6.988, 6.508], [7.492, 11.129, 8.625], [9.446, 3.334, 8.603], [10.367, 6.866, 6.948], [3.316, 1.159, 10.701], [2.388, 8.793, 8.012], [1.453, 11.244, 9.017], [8.679, 8.793, 2.032], [3.428, 1.796, 2.106], [1.781, 3.447, 0.281], [2.419, 9.607, 4.984], [8.448, 4.077, 3.958], [1.328, 6.333, 0.679], [3.164, 7.706, 2.538], [7.285, 4.093, 6.655], [8.606, 1.825, 1.899], [0.988, 6.534, 9.037], [2.0, 2.734, 5.435], [8.481, 8.524, 5.199]]}}, "run_times": ["melt and quench on the learned potential PET-MAD-S 1.6 (with VASP's single points, to correct its pressure), 4 runs (102 to 104 atoms): 3,661 to 6,396 s each on 4 vCPUs (AMD EPYC, Intel Xeon).", "r²SCAN+rVV10 relaxation in VASP, 6 runs (99 to 104 atoms): 305 to 658 s each on 16 vCPUs (AMD EPYC).", "r²SCAN response to a field in VASP, 4 runs (99 to 104 atoms): 764 to 1,210 s each on 16 vCPUs (AMD EPYC, Intel Xeon).", "r²SCAN+rVV10 force constants in VASP, 4 runs (99 to 104 atoms): 471 to 951 s each on 16 vCPUs (AMD EPYC, Intel Xeon).", "r²SCAN+rVV10 elastic constants in VASP, 6 runs (99 to 104 atoms): 678 to 1,556 s each on 16 vCPUs (AMD EPYC, Intel Xeon).", "HSE06 levels in VASP, 4 runs (99 to 104 atoms): 89 to 193 s each on 16 vCPUs (AMD EPYC, Intel Xeon).", "r²SCAN optical spectrum in VASP, 4 runs (99 to 104 atoms): 362 to 785 s each on 16 vCPUs (AMD EPYC, Intel Xeon).", "melt and quench on the learned potential PET-MAD-S 1.6, 2 runs (99 atoms): 6,619 to 6,917 s each on 4 vCPUs (AMD EPYC)."]}